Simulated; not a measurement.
{"formula": "Hf2Pd", "space_group": "Fd-3m", "property": "core-level shift in X-ray photoemission", "of": {"line": "Hf 4f", "reference": "hafnium, in space group 194"}, "method": {"name": "r²SCAN without spin–orbit coupling, with a core electron lifted to the Fermi level on one atom in a supercell of 24 atoms, and the valence electrons relaxed (ΔSCF). Our own script subtracts the reference crystal's result", "program": "VASP 6.6.1", "known_error": "In our tests on 43 lines of metals it missed the measured shifts by 0.3 eV on average, and Pd's and Pt's in intermetallics were about 0.6 too high."}, "notes": ["The sites of Hf are numbered as the structure lists them, and a value without a site is the mean over its atoms.", "A positive shift is a higher binding energy than the reference's. The initial-state part is from the level's depth in the ground state, and the screening part is positive where the hole is screened less well than in the reference. Satellites, vibrations and surfaces are left out.", "The level's depth is from the crystal's own cell, and the screening part from two runs of the supercell with the same settings, with the hole and without. There the hole's atom is a species of its own, and the others may have softer PAW files.", "The reference was calculated at its measured structure.", "The remaining notes are on the crystal's structure and ground state.", "A real form can lie above another if it is made at high pressure or temperature. DFT can also misrank two forms, as r²SCAN puts rutile above anatase, and hcp Co above bcc."], "structure": {"origin_choice": 2, "cell": {"a": 12.411}, "sites": [["Hf", "16c", 0, 0, 0], ["Hf", "48f", 0.439, 0.125, 0.125], ["Pd", "32e", 0.2196, 0.2196, 0.2196]], "relaxed_in": "r²SCAN", "starting_structure": "a calculated one from the Materials Project"}, "values": {"binding_energy_from_the_fermi_level_eV": 14.55, "binding_energy_shift_eV": 0.35, "initial_state_part_eV": 0.41, "screening_part_eV": -0.06, "binding_energy_from_the_fermi_level_by_site_eV": {"Hf1": 14.44, "Hf2": 14.59}, "binding_energy_shift_by_site_eV": {"Hf1": 0.24, "Hf2": 0.39}, "initial_state_part_by_site_eV": {"Hf1": 0.22, "Hf2": 0.48}, "screening_part_by_site_eV": {"Hf1": 0.02, "Hf2": -0.09}, "counted_from": "the Fermi level", "reference_counted_from": "the Fermi level"}, "ground_state": {"method": "r²SCAN", "program": "our DFT code", "energy_above_hull_meV_per_atom": 68, "magnetic_order": "none"}, "notes_on_the_results": {"notes": ["The remaining notes are on the crystal's structure and ground state.", "The crystal lies 68 meV per atom above another structure of this formula, a measured one (COD 1522586) in space group I4/mmm."]}, "run_times": {"this_property": ["VASP, r²SCAN ground state with its core levels, 2 runs: 29 s (2 atoms, 5,733 k-points) and 16 min (24 atoms, 6×6×6 k-mesh) on 16 vCPUs (AMD EPYC).", "VASP, r²SCAN ΔSCF core-level binding energy from a ground state and a core-hole run, 3 runs: from 6.3 min to 11 min (both of those: 24 atoms, 4×4×4 k-mesh) on 16 vCPUs (AMD EPYC), summing to 25 min.", "Together these used 11 vCPU-hours.", "Its runs, timed or not, include those on its reference."]}}